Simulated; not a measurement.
{"formula": "SrFeAlO4", "space_group": "I-4", "property": "orbital make-up of the electronic states", "method": {"name": "r²SCAN+U (U = 2.5 eV on Fe), with Löwdin's projections of the states", "program": "our DFT code", "known_error": "In our tests on eleven compounds of Cr to Ni, VASP's U, which acts on other orbitals than our DFT code's, gave the d states 1 to 9 points more of the valence edge, in one made the lowest empty state another band's, and moved the d states' centre up by up to 0.4 eV and the anion's p down by up to 0.6 in the five where those were compared, while another choice of orbitals often changes a share by 10 to 60% of itself."}, "notes": ["Our DFT code projects the states on free atoms' orbitals, made orthogonal by Löwdin's method, and our own script averages over energy, so counts and shares are approximate.", "A shell's centre is the mean energy of the middle 80% of its filled states, over all its element's atoms, and its marks are the means around their 10% and 90% points. Its count includes its share of the bonds, so a formally empty shell has one too.", "What a shell has below the lowest energy that is counted, as in the 2s bands of N, O and F, is left out, so its count can be short.", "Energies are from the valence-band top, and states are counted down to −12 eV. A shell may have gaps between its marks, so its centre is a mean and needn't be a level. Weight in a distant band can pull a mark far out, and the centre too.", "The U lowers the filled states of the shell that it acts on and raises the empty ones, so these figures depend on its size.", "The shares of the highest filled and the lowest empty state are means over any states that are degenerate with them. Those within 0.3 eV can differ, since a flatter band nearby can outweigh that state.", "The rest of the states lies in shells that aren't named, such as most elements' outer s, or in no orbital, as between the atoms. Most metals' empty p shells aren't projected on, so their neighbours' counts and shares take in part of that weight.", "The empty d shell of Sr is projected on for the shares, and not for the counts.", "The d shell of Sr is wide enough to take in part of the neighbours' states, so its weight in the filled states can be too high.", "The remaining notes are on the crystal's structure and ground state.", "In our tests on oxides, the gap in r²SCAN with a U missed measured ones by 0.5 eV on average, and was about as often too wide as too narrow.", "r²SCAN+U can choose the wrong magnetic order, or give one to a crystal that really has none."], "structure": {"cell": {"a": 5.365, "c": 7.281}, "sites": [["Sr", "2a", 0, 0, 0], ["Fe", "2c", 0, 0.5, 0.25], ["Al", "2b", 0, 0, 0.5], ["O", "8g", 0.152, 0.2333, 0.3708]], "relaxed_in": "r²SCAN+U (U = 2.5 eV on Fe)", "starting_structure": "a calculated one from the Alexandria database"}, "values": {"filled_shells": {"Fe 3d": {"electrons_per_atom": 5.7, "centre_eV": -4.97, "lower_mark_eV": -6.3, "upper_mark_eV": -1.2}, "Al 3p": {"electrons_per_atom": 0.7, "centre_eV": -3.17, "lower_mark_eV": -5.1, "upper_mark_eV": -1.6}, "O 2p": {"electrons_per_atom": 5.2, "centre_eV": -2.28, "lower_mark_eV": -4.6, "upper_mark_eV": -0.7}}, "shares_within_0.3_eV_of_the_valence_band_top_percent": {"O 2p": 75, "Fe 3d": 20, "Sr 4d": 1, "Al 3p": 1, "the rest": 4}, "shares_within_0.3_eV_of_the_conduction_band_bottom_percent": {"Fe 3d": 78, "O 2p": 14, "Sr 4d": 3, "Al 3p": 1, "the rest": 3}, "shares_of_the_highest_filled_state_percent": {"O 2p": 76, "Fe 3d": 19, "Sr 4d": 1, "Al 3p": 1, "the rest": 3}, "shares_of_the_lowest_empty_state_percent": {"Fe 3d": 84, "O 2p": 10, "Sr 4d": 2, "Al 3p": 1, "the rest": 2}}, "ground_state": {"method": "r²SCAN+U", "program": "our DFT code", "energy_above_hull_meV_per_atom": 108, "magnetic_order": "antiferromagnetic"}, "run_times": {"this_property": ["Our DFT code, r²SCAN+U single point with density of states, 2 runs (14 atoms, 100 k-points, 968-point k-mesh for the density of states, spin-polarised): 56 to 58 s each on 16 vCPUs (AMD EPYC).", "Of these, the runs added for the analysis of the shells (methods run: r²SCAN+U) used 15 vCPU-minutes.", "Of these, the runs added for the analysis of the band edges (methods run: r²SCAN+U) used 15 vCPU-minutes.", "A calculation may also rest on runs that weren't added for it."]}}